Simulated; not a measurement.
{"formula": "Ag2GeTe3", "space_group": "Cc", "property": "Seebeck coefficient against doping and temperature", "of": {"carriers": "holes"}, "method": {"name": "Boltzmann equation at a constant relaxation time, on HSE06's bands with spin–orbit coupling, as our own script fitted them to its levels and r²SCAN's", "program": "The DFT code and BoltzTraP2 26.3.1", "known_error": "In our tests on five undoped semimetals at 300 K, it had the wrong sign in two, and missed the measured coefficients by 8 to 79 μV/K, while it gave another, Fe₂VAl, a false gap of about 1 eV. In later tests with the DFT code on ScAs and WSi₂, whose bands overlap by over 1 eV, it had the right signs, and missed their small coefficients by up to 7 μV/K. In our tests on 16 doped crystals with gaps under 1 eV in r²SCAN, it missed 66 measured coefficients by 20 μV/K in the median, and nine in ten by under 70."}, "notes": ["BoltzTraP2 interpolated the bands from 317 k-points that symmetry leaves distinct, and misses further points near the edges by about 2 meV.", "The undoped values hang on the gap, and the coefficient above all on the assumption that electrons and holes have the same relaxation time. At 300 K they hold only for a perfect crystal, since a real one's defects can outnumber so few carriers.", "Each mass is that of one parabolic band with as many holes and the same conductivity or Seebeck coefficient. Those are of the holes alone, and count the undoped crystal's own among them.", "The values without an axis are for grains of all orientations side by side. In so low a symmetry the axes are the conductivity's principal ones, which are found anew at each doping and temperature.", "While one sign of carrier conducts, the coefficient depends on how the relaxation time changes with energy, and not on its length. The second set of values has scattering in proportion to the density of states, which in doped crystals missed measurements by more, nearly always falling short, and sometimes had the wrong sign.", "Doping only moves the Fermi level in the static crystal's bands, which is crude at 10²¹ per cm³. Phonon drag and polarons are left out, and whether the crystal can be so doped or so heated isn't calculated.", "The remaining notes are on the crystal's structure and ground state.", "r²SCAN+rVV10 puts Cu's and Ag's filled d levels too high, so such a compound's gap is typically 0.6 to 1.1 eV too narrow, and can close.", "With spin–orbit coupling a gap in r²SCAN+rVV10 is usually too narrow, so it needn't be nearer the real one than the gap without."], "caution": "Some of these results are doubtful; see the notes after them.", "structure": {"cell": {"a": 7.511, "b": 13.495, "c": 7.538, "beta": 106.66}, "sites": [["Ag", "4a", 0, 0.0948, 0], ["Ag", "4a", 0.048, 0.2653, 0.5526], ["Ge", "4a", 0.0453, 0.4183, 0.0455], ["Te", "4a", 0.4252, 0.2384, 0.6688], ["Te", "4a", 0.4015, 0.4154, 0.1215], ["Te", "4a", 0.3971, 0.073, 0.175]], "relaxed_in": "r²SCAN+rVV10", "starting_structure": "a calculated one from the Open Quantum Materials Database"}, "values": {"net_doping_per_cm3": [1e+18, 1e+19, 1e+20, 1e+21], "seebeck_coefficient_microvolt_per_K": {"300 K": [387, 216, 97, 34], "600 K": [115, 328, 172, 61], "900 K": [-47, 210, 225, 84]}, "seebeck_coefficient_with_scattering_by_density_of_states_microvolt_per_K": {"300 K": [252, 100, 44, -14], "600 K": [-264, 104, 83, -5], "900 K": [-175, -169, 83, 9]}, "seebeck_coefficient_by_axis_microvolt_per_K": {"best conducting": {"300 K": [382, 212, 92, 36], "600 K": [163, 324, 166, 61], "900 K": [-5, 236, 220, 83]}, "second": {"300 K": [388, 214, 99, 38], "600 K": [95, 327, 172, 69], "900 K": [-119, 206, 221, 95]}, "third": {"300 K": [398, 231, 106, 24], "600 K": [39, 342, 187, 50], "900 K": [-42, 162, 240, 74]}}, "conductivity_over_relaxation_time_1e18_per_ohm_m_s": {"300 K": [0.071, 0.63, 5.1, 35], "600 K": [0.12, 0.53, 4.7, 32], "900 K": [0.57, 0.67, 4.2, 29]}, "conductivity_over_relaxation_time_by_axis_1e18_per_ohm_m_s": {"best conducting": {"300 K": [0.12, 1.1, 8.2, 52], "600 K": [0.17, 0.86, 7.4, 48], "900 K": [0.79, 1.0, 6.5, 43]}, "second": {"300 K": [0.055, 0.5, 4.0, 27], "600 K": [0.094, 0.42, 3.7, 25], "900 K": [0.48, 0.53, 3.3, 22]}, "third": {"300 K": [0.037, 0.34, 3.2, 27], "600 K": [0.082, 0.32, 3.1, 24], "900 K": [0.46, 0.48, 2.9, 21]}}, "undoped_seebeck_coefficient_microvolt_per_K": {"300 K": -311, "600 K": -161, "900 K": -80}, "undoped_seebeck_coefficient_with_scattering_by_density_of_states_microvolt_per_K": {"300 K": -474, "600 K": -245, "900 K": -170}, "undoped_seebeck_coefficient_by_axis_microvolt_per_K": {"best conducting": {"300 K": -267, "600 K": -126, "900 K": -41}, "second": {"300 K": -336, "600 K": -170, "900 K": -149}, "third": {"300 K": -364, "600 K": -211, "900 K": -74}}, "undoped_conductivity_over_relaxation_time_1e18_per_ohm_m_s": {"300 K": 0.0034, "600 K": 0.14, "900 K": 0.59}, "undoped_conductivity_over_relaxation_time_by_axis_1e18_per_ohm_m_s": {"best conducting": {"300 K": 0.0047, "600 K": 0.19, "900 K": 0.8}, "second": {"300 K": 0.0029, "600 K": 0.12, "900 K": 0.5}, "third": {"300 K": 0.0025, "600 K": 0.11, "900 K": 0.47}}, "undoped_carriers_of_each_sign_per_cm3": {"300 K": 8400000000000000.0, "600 K": 5.2e+17, "900 K": 4.1e+18}, "fermi_level_below_the_valence_band_top_eV": {"300 K": [-0.04, 0.03, 0.13, 0.38], "600 K": [-0.16, -0.04, 0.1, 0.36], "900 K": [-0.2, -0.13, 0.05, 0.34]}, "conductivity_mass_in_electron_masses": {"300 K": [0.4, 0.45, 0.55, 0.8], "600 K": [0.53, 0.54, 0.59, 0.87], "900 K": [0.63, 0.63, 0.67, 0.98]}, "seebeck_mass_in_electron_masses": {"300 K": [0.44, 0.51, 0.75, 1.1], "600 K": [0.67, 0.69, 0.81, 1.0], "900 K": [0.81, 0.82, 0.88, 0.98]}, "highest_power_factor_over_relaxation_time_1e10_W_per_m_K2_s": {"300 K": 4.9, "600 K": 16, "900 K": 27}, "doping_at_that_power_factor_per_cm3": {"300 K": 5e+20, "600 K": 3e+20, "900 K": 4e+20}, "seebeck_coefficient_at_that_power_factor_microvolt_per_K": {"300 K": 50, "600 K": 108, "900 K": 143}, "with_a_coefficient_of_at_least_100_microvolt_per_K": {"highest_power_factor_over_relaxation_time_1e10_W_per_m_K2_s": {"300 K": 4.8}, "doping_at_that_power_factor_per_cm3": {"300 K": 9e+19}, "seebeck_coefficient_at_that_power_factor_microvolt_per_K": {"300 K": 100}}, "gap_of_these_bands_eV": 0.27}, "ground_state": {"method": "r²SCAN+rVV10", "program": "dft", "energy_above_hull_meV_per_atom": 13, "magnetic_order": "none"}, "notes_on_the_results": {"notes": ["The bands are r²SCAN's, corrected by a fit to HSE06's own levels at 48 k-points. Near the edges the fit misses a point that is left out of it by about 18 meV, on average.", "The bands have a gap of 0.27 eV, against a gap of 0.06 eV in r²SCAN with spin–orbit coupling. HSE06 was made self-consistent on a thin k-mesh, which can widen a narrow gap by about 0.05 eV.", "Within 0.3 eV of their top, the valence bands have maxima at a point near k = (0.05, 0.02, 0) (one valley, in one spin–orbit branch), at Γ (one valley, in one spin–orbit branch, 0.05 eV lower) and at Γ (one valley, 0.11 eV lower). Here k is in the reciprocal axes of the conventional cell. Valleys with a barrier of under 15 meV between them count as one. Where the coupling parts the spins, a valley that is named for a point may lie beside it.", "The undoped crystal's own electrons and holes change the coefficient by 10 μV/K or more up to 10¹⁹ per cm³ at 600 K and up to 10¹⁹ at 900 K, and the second set's often at heavier doping and lower temperature too. Those values, of which some even have their sign reversed, hang on the gap, and on giving electrons and holes the same relaxation time.", "The highest power factor is sought among the dopings of 10¹⁷ to 10²¹ per cm³ that give the coefficient the carriers' own sign, and leave the Fermi level within 0.5 eV of the gap. At 300 K its coefficient is under 100 μV/K in size, so the carriers' own conduction of heat would leave a poor thermoelectric.", "The remaining notes are on the crystal's structure and ground state.", "The crystal's relaxation moved far from the starting structure."]}, "run_times": {"this_property": ["r²SCAN single point, 2 runs (12 atoms): 17 s (3×3×3 k-mesh) and 43 s (5×5×5 k-mesh) on 4 vCPUs (AMD EPYC).", "r²SCAN single point with band energies (12 atoms, 4×4×4 k-mesh, bands at 95 k-points): 24 s on 16 vCPUs (AMD EPYC).", "r²SCAN single point with band energies, 3 runs (12 atoms, 4×4×4 k-mesh): from 33 s (bands at 15 k-points) to 40 s (bands at 20 k-points) on 4 vCPUs (AMD EPYC), summing to 1.8 min.", "r²SCAN+SOC single point with band energies, 11 runs (12 atoms, 60 k-points): from 28 s (bands at 3 k-points) to 99 s (bands at 74 k-points) on 16 vCPUs (AMD EPYC), summing to 11 min.", "Gaussian-process model of a hybrid's correction to the bands, 4 runs: 2 s each on 4 vCPUs (Intel Xeon), summing to 8 s.", "HSE06+SOC single point with band energies, 6 runs (12 atoms, 12 k-points, light settings): from 90 s (bands at 6 k-points) to 2.6 min (bands at 9 k-points) on 32 vCPUs (AMD EPYC), summing to 12 min.", "BoltzTraP2, band interpolation and Boltzmann transport (12 atoms, 12 bands, 317 irreducible k-points): 16 s on 4 vCPUs (Intel Xeon).", "BoltzTraP2, band interpolation and search for valleys (12 atoms, 12 bands, 317 irreducible k-points): 12 s on 4 vCPUs (Intel Xeon).", "Together these used 9.7 vCPU-hours."]}}